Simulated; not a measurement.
{"formula": "Ta2Nb5Co6", "space_group": "R-3m", "property": "a calculation that gave no result", "of": {"calculation": "magnetocrystalline anisotropy", "settings": {"functional": "r2SCAN", "self-consistent": false}}, "method": {"name": "magnetocrystalline anisotropy, for the crystal as relaxed in r²SCAN", "program": "dft"}, "notes": ["The remaining notes are on the crystal's structure and ground state.", "r²SCAN puts the magnetic metals Cr, Fe and Co too low in energy beside many of their compounds, so one that has been made can seem unstable, most of all where that element is among its competing phases.", "r²SCAN can give a metal moments that are too large, or that the real one lacks, and can choose the wrong order."], "caution": "The crystal's structure or ground state is in some doubt; see the notes after the results.", "structure": {"cell": {"a": 4.944, "c": 26.409}, "sites": [["Ta", "6c", 0, 0, 0.4496], ["Nb", "3a", 0, 0, 0], ["Nb", "6c", 0, 0, 0.1654], ["Nb", "6c", 0, 0, 0.3456], ["Co", "18h", 0.1628, 0.8372, 0.7454]], "relaxed_in": "r²SCAN", "starting_structure": "a calculated one, made by putting other elements into a structure from the Materials Project or the Crystallography Open Database and relaxing it with the learned potential PET-OMat"}, "ground_state": {"method": "r²SCAN", "program": "dft", "energy_above_hull_meV_per_atom": 48, "magnetic_order": "antiferromagnetic"}, "notes_on_the_results": {"notes": ["The anisotropy is not settled, since the spins' response to spin–orbit coupling comes out unstable. An unstable response may be the method's fault, or the calculated collinear order may be no minimum.", "The remaining notes are on the crystal's structure and ground state.", "Another structure of this formula, one from OQMD in space group R-3m too but with its atoms arranged differently, lies 9 meV per atom below the crystal.", "In its magnetic order, a distortion strains the crystal by up to 1.7% and shifts atoms by up to 0.01 Å, which is averaged out in the structure that is given."]}, "run_times": {"this_calculation": ["r²SCAN single point with force-theorem magnetic anisotropy, stopped by an error, 3 runs (13 atoms, 240 k-points, spin-polarised): 4.0 to 6.2 min each on 16 vCPUs (AMD EPYC), summing to 14 min."]}}